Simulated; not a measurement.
{"formula": "Ag2NiAlF7", "space_group": "Imma", "property": "magnetic ground state among collinear orders", "method": {"name": "r²SCAN+U (U = 2.4 eV on Ni)", "program": "dft", "known_error": "On oxides and halides with a U in our tests, it told rightly whether a magnet has a net moment or is an antiferromagnet in 158 of 184, missed measured ordered moments by 0.3 μB on average, and gave an order to 10 of 11 that really have none. Its competing phases and elements may have used one too. Put on one zero, their energies agreed within 0.13 meV per atom in nine of ten, but about one magnetic run in fifty ended in another state."}, "notes": ["The moments are spins alone, and a site's is that within a sphere whose radius is about 0.4 of its atom's shortest bond.", "In our tests on five chlorides and bromides, the gap in r²SCAN with a U was up to 1.5 eV too narrow. We have tested no fluoride, whose gap may be several eV too narrow."], "caution": "Some of these results are doubtful; see the notes after them.", "structure": {"cell": {"a": 7.191, "b": 10.039, "c": 7.599}, "sites": [["Ag", "4a", 0, 0, 0], ["Ag", "4c", 0.25, 0.25, 0.25], ["Ni", "4d", 0.25, 0.25, 0.75], ["Al", "4b", 0, 0, 0.5], ["F", "4e", 0, 0.25, 0.8633], ["F", "8h", 0, 0.0877, 0.2902], ["F", "16j", 0.1807, 0.111, 0.5733]], "relaxed_in": "r²SCAN+U (U = 2.4 eV on Ni)", "starting_structure": "a calculated one from the Materials Project"}, "values": {"magnetic_order": "antiferromagnetic", "kind_of_order_is_decided_in_this_method": true, "net_moment_μB_per_formula_unit": 0.0, "site_moments_μB": {"Ni": [1.76, -1.76]}, "list_of_orders": [{"order": "the ground state's order (spins opposed in all of the Ni–Ni pairs at 3.60 Å and all at 6.30 Å)", "energy_meV_per_magnetic_atom": -5.4}, {"order": "spins opposed in all of the Ni–Ni pairs at 3.60 Å and half at 6.30 Å", "energy_meV_per_magnetic_atom": -5.1}, {"order": "spins opposed in all of the Ni–Ni pairs at 3.60 Å and none at 6.30 Å", "energy_meV_per_magnetic_atom": -4.7}, {"order": "spins opposed in half of the Ni–Ni pairs at 3.60 Å and half at 6.30 Å", "energy_meV_per_magnetic_atom": -2.7}, {"order": "parallel spins", "energy_meV_per_magnetic_atom": 0}]}, "measured": ["Measured: saturation moment per atom 0.00755 μB (spontaneous moment, extrapolated to 0 K, magnetisation)."], "ground_state": {"method": "r²SCAN+U", "program": "dft", "energy_above_hull_meV_per_atom": 1}, "notes_on_the_results": {"notes": ["By their coarse meshes of k-points, the list's energies can be several meV off.", "Spins are opposed in all of the Ni–Ni pairs at 3.60 Å. The spins form alternating (110) layers, 2.9 Å apart.", "This is the lowest state found from nine collinear starts. The list's distances and energies, per Ni, are from rougher runs with fewer k-points, on the structure relaxed from parallel spins. With the full k-points, and relaxed only where that promised a gain, this state lies 5.4 meV per Ni below parallel spins. Relaxing this order promised next to no gain, so its structure is the one to which the parallel start relaxed. The list leaves out further states, from −0.8 up."]}}